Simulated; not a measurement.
{"film": "amorphous In–Mg oxide (In:Mg = 5:1)", "defect": "one added H", "series": "Added H atoms in amorphous In–Mg oxide (In:Mg = 5:1), from site to site", "method": "Plane-wave PAW DFT in our DFT code, at the one k-point (¼, ¼, ¼) and at the film's own fixed lattice. r²SCAN found the structures, with the middle of a smooth cutoff at 330 eV in the searches and then at 540 eV. HSE06, DD-PBE0 and HISS are single points at those structures, at 510 eV. DD-PBE0 has 1/ε∞ = 0.254 of exact exchange, by the film's calculated ε∞, and HISS is a double range-separated hybrid. An even number of electrons was relaxed without spin, and then tested for a lower magnetic state in r²SCAN, but in the hybrids only at saddles with a narrow gap. \"HSE06, relaxed\" is no single point, but has each structure converged again in HSE06. At each charge DFT relaxed starting structures about the site, and for a full shell that stayed there a learned potential proposed more. The lowest form at the site was taken, which needn't be the lowest in the cell. Where hops were searched, it then settled, step by step, into any lower minimum that it reaches with its electrons kept, either over less than 0.2 eV or, if that minimum is no hop away, by a way no higher than its lowest hop. Values are for the settled form unless they say otherwise. H was searched throughout one sphere, of radius 3.5 Å about an O, so its forms lie at different places. At +1 it's a hydroxyl. At −1 it was searched as H⁻ on metal, and separately as a hydroxyl beside two electrons that metals trap within 4.2 Å of the H, and a level takes the lower of those in each method unless it says otherwise. That second search mostly began by drawing two metals together as the O between them made way, or by making room for a lone pair on any Sn, Sb or Ge. It had no learned potential, hops or settling, so how fast its form arises is unknown, and charge 0 wasn't started from it. A formation energy has the Fermi level at the conduction edge, counts O from ½O₂ and H from ½H₂ at rest, and has Kumagai and Oba's correction for a charge's images. A level (q/q′) is the Fermi level at which those charges tie. Levels are counted from the same method's conduction edge in the perfect cell, with its atoms at rest, so a negative one is in the gap and a positive one in the band. That edge is at Γ, from a 2×2×2 mesh. Electrons that spread over more than a quarter of the atoms are the band's, and give no value. Atoms' shares and charges, lengths and harmonic wavenumbers are r²SCAN's. A free energy adds the ideal gas and three modes for each atom that comes or goes, and no other change in the film's vibrations or edges. To see whether the glass itself had relaxed, each full shell's form was undone, with any missing O put back in the best of up to 25 holes. A form one hop away wasn't, and may include such a gain. It's the end of one of the lowest few hops, and others may end lower. A metal counts as bonded to O and to H within 2.65 and 2.45 Å for In and 2.65 and 2.45 Å for Mg. A bond to O is broken or made if it passes that by 0.15 Å on both sides. Coordinates are in Å from the O, the vacant site, the H or the middle of two H.", "film's_making": "The film is modelled by 6 cubic and periodic cells of 145 atoms, with no surface and no hydrogen of their own. They're fully oxidised (In at +3, Mg at +2), so no cation dopes them, and they have no carriers. A learned potential cooled each from a melt, at 30 K/ps from 1,900 to 700 K, at no pressure. Its cations began mixed at random, and cells so small can't show whether they would separate. 2 more of this film's cells were dropped for beginning to crystallise. r²SCAN relaxed the cells to zero pressure, though a cube keeps a shear stress, mostly of 1 to 2 GPa, and aged them: it put a vacancy (neutral, and +2) or a proton at each O, or a hydride beside each metal atom, relaxed, undid that and relaxed again, and kept forms that were over 0.04 eV lower with no O–O or metal–metal bond. A wider search can still find lower ones. A sputtered or ALD film isn't made so, and its structure may differ.", "known_errors": "A random sample of defects was repeated, across some tens of amorphous oxides of In or Sn with various other cations. At the same structures, 34 r²SCAN levels differed in VASP by 0.03 eV, and 70 formation energies by 0.05 (root mean squares; 2 and 4% of the gap). From each method's conduction edge, 136 levels lay on average 0.53 eV higher in r²SCAN than in the RPA with G₀W₀'s edge, and 0.38 higher in HSE06 (20 and 14% of G₀W₀'s gap). DD-PBE0's and HISS's differed from the RPA's by 2 and 4% of it (root mean squares), though their gaps are 19 and 23% wider. None of those was a one-electron level, or that of a hydroxyl's own search. At 16 sites in ten oxides with other cations than In, Ga and Zn, about 50% more starts were added to r²SCAN's search for a hydroxyl at −1. Fourteen kept their energy within 0.05 eV. One came out 0.09 eV higher, and one 0.74 lower, which lowers its level by about a third of r²SCAN's gap. The following tests are of the same methods in amorphous In–Ga–Zn oxides. At 34 sites r²SCAN's search was repeated with twice the effort and another seed. Of their 60 forms, 49 kept their energy within 0.05 eV. Seven came out lower, by up to 0.4 eV (about 30% of r²SCAN's gap), and four higher, by up to 0.75. Forms in five compositions were relaxed again in cells eight times as large, in r²SCAN at the lower cutoff and with no new search. Some bare vacancies then gave their electrons to the band, and fell by 0.4 to 1.5 eV (30% of r²SCAN's gap or more), so the small cell can hold forms that a film wouldn't. They were all three neutral ones whose filled level lay within 0.3 eV of the conduction edge, three of 13 from there to 0.7, and seven of nine at +1 within 0.6, but none of 13 deeper forms. With electrons kept at the defect, 39 levels moved by 0.05 eV (root mean square; 4% of that gap), and 81 formation energies by 0.06, but 20 others, in which more than five atoms move over 0.5 Å, by 0.18 (15%). Those tests were made before the hydroxyl was searched at −1. With about twice the starts its energy stayed within 0.05 eV at 17 of 24 sites, fell at six, by up to 0.3 eV (about 25% of r²SCAN's gap), and rose at one, by 0.4. A site then also starts from the whole cell's other minima, which lowered about one in eight, by a median of 0.3 eV and up to 1.2. Others may be missed by as much. In cells eight times as large, 20 forms with two electrons trapped beside one H were relaxed again too. Five of the nine whose filled level lay over r²SCAN's conduction edge or within 0.3 eV of it gave them to the band, but none of 11 deeper ones. With their electrons kept, their levels moved by 0.05 eV (root mean square; 3% of r²SCAN's gap). With the hydroxyl, 13 r²SCAN levels differed in VASP by 0.02 eV (2% of the gap), and 11 lay on average 0.57 eV over the RPA's, HSE06's 0.36 over, DD-PBE0's 0.04 under and HISS's 0.06 over (19, 12, 1 and 2% of G₀W₀'s gap). The correction for images puts its whole charge at the H, which by a model of two point charges lowers its level by about 0.02 eV.", "lab_check": "Nothing that this method gives for defects in this film has been checked against measurements. Against six measured amorphous oxides with Sn or Mg, HSE06's gaps were on average 31% too narrow, and HISS's and DD-PBE0's 12 and 15% off (root mean squares). What follows is of the same method in oxides of In, Ga and Zn alone. We found no measured thermodynamic level or formation energy of this defect in an amorphous film, so those and their trends with composition are unchecked. r²SCAN and HSE06 make H a shallow donor in crystalline ZnO, In₂O₃ and β-Ga₂O₃, as H or muonium is observed to be, while DD-PBE0 and HISS put its (+1/−1) level 0.3 eV under β-Ga₂O₃'s conduction edge. In dense amorphous InGaZnO₄ each method makes the lowest H⁺ stabler than the lowest H⁻ up to the conduction edge, in all eight cells, and in HSE06 no neutral atom was stable at any of 58 sites, as measured carriers and muons imply. A hydroxyl beside two trapped electrons, which was searched after that check, is stabler than the cell's lowest H⁺ at the edge in one of them in DD-PBE0 and HISS, and in none in r²SCAN or HSE06. With no bar set, H⁻'s filled level there (at the 50 or so sites where it stood out from the valence band) was on average 27% shallower in HSE06 than a measured state that grows with H but may be OH's, and 3 to 6% deeper in HISS and DD-PBE0. Five of hydrogen's harmonic wavenumbers in crystalline ZnO and In₂O₃ were 5.3% from measured ones in r²SCAN (root mean square, with the stretches' anharmonicity taken out), which just misses our bar of 5%. HSE06's gap of amorphous InGaZnO₄ is 21% under measured ones, and DD-PBE0's and HISS's are 8 to 9% over.", "cell": {"atoms": "In50 Mg10 O85", "side_Å": 12.34, "film's_density_g/cm³": 6.47}, "site": "cell 4, site 82, an O that was chosen at random, apart from its cell's others", "cell's_gap_eV": {"r²SCAN": 1.35, "HSE06": 2.25, "DD-PBE0": 2.98, "HISS": 3.13, "HSE06, relaxed": 2.3}, "calculated_static_permittivity_in_the_correction": 14.6, "charges": [{"charge": "+1", "starting_structures": "56, of which 9 went to another place or bonding", "hydrogen_is": "a hydroxyl", "hydrogen": [{"nearest_O_Å": 0.991, "next_O_Å": 1.77, "between_those_O_Å": 2.75, "nearest_O's_metals": "Mg at 2.06 Å (5 O), In at 2.13 Å (5 O), In at 2.19 Å (5 O)", "Bader_charge_e": 0.62}], "from_the_chosen_site_Å": 2.64, "film's_change": {"furthest_move": "In by 0.75 Å", "move_over_0.5_Å": "1 In", "bonds_broken": "2 In–O", "bonds_made": "3 In–O"}, "atoms_within_3.5_Å_xyz": "H 0.00 0.00 0.00; O 0.72 0.01 -0.68; O -1.43 0.22 1.03; In -1.08 2.24 0.45; Mg 1.07 -1.95 -1.23; O -0.99 -2.03 -1.31; In -2.48 -0.60 -0.86; O -1.73 1.38 -1.54; In 0.20 0.96 -2.52; In 2.67 0.54 0.14; O 1.16 -1.27 2.32; O 1.75 2.19 1.03; In -0.99 -1.24 2.69; O 3.06 -1.22 -1.02", "H's_wavenumbers_cm⁻¹": [3185, 1058, 989], "formation_energy_eV": {"r²SCAN": -0.73, "HSE06": -0.64, "DD-PBE0": -0.32, "HISS": -0.32, "HSE06, relaxed": -0.6}, "of_which_the_images'_correction_in_r²SCAN_eV": 0.07, "a_lower_form_one_hop_away": {"hop": "the proton moves to another O", "barrier_in_r²SCAN_eV": 0.58, "formation_energy_eV": {"r²SCAN": -0.93, "HSE06": -0.82, "DD-PBE0": -0.51, "HISS": -0.5, "HSE06, relaxed": -0.8}}, "to_add_for_a_free_energy_eV": {"for its H, against 0.05 bar of H₂": {"100 °C": 0.44, "250 °C": 0.57}}}, {"charge": "0", "searched_without": "any start from the hydroxyl beside trapped electrons, which with one electron may be a form too, and the lowest", "starting_structures": "2, of which 2 gave electrons to the conduction band", "no_form": "r²SCAN found none here, and the hybrids weren't tried."}, {"charge": "−1", "searched_as": "H⁻ on metal", "starting_structures": "45, of which 16 gave electrons to the conduction band and 4 went to another place or bonding", "hydrogen_is": "H on metal", "hydrogen": [{"nearest_O_Å": 2.499, "its_metals": "In at 1.82 Å (5 O), In at 2.06 Å (5 O)", "Bader_charge_e": -0.47}], "from_the_chosen_site_Å": 3.77, "film's_change": {"furthest_move": "O by 1.40 Å", "move_over_0.5_Å": "2 O, 2 In and 1 Mg", "bonds_broken": "5 In–O and 1 Mg–O", "bonds_made": "3 In–O and 1 Mg–O"}, "atoms_within_3.5_Å_xyz": "H 0.00 0.00 0.00; In 1.63 0.75 0.30; In -1.68 -0.84 0.84; In 0.37 -1.02 -2.21; O -0.23 -2.30 0.95; O 1.45 0.66 -1.95; O -2.37 0.92 -0.12; O -1.60 -1.36 -1.75; O -1.12 0.98 2.30; O 1.69 0.07 2.41; O 0.98 2.75 0.44; O 2.78 -1.07 0.13; In -1.35 2.64 0.93; In 1.67 -2.11 1.75", "H's_wavenumbers_cm⁻¹": [1605, 801, 641], "highest_filled_Kohn–Sham_level_with_over_8%_on_H,_where_near_or_over_the_valence_edge_eV": {"r²SCAN": -0.9, "HSE06": -1.68, "DD-PBE0": -2.4, "HISS": -2.48, "HSE06, relaxed": -1.69}, "formation_energy_eV": {"r²SCAN": 1.62, "HSE06": 1.5, "DD-PBE0": 1.18, "HISS": 1.1, "HSE06, relaxed": 1.46}, "of_which_the_images'_correction_in_r²SCAN_eV": 0.03, "to_add_for_a_free_energy_eV": {"for its H, against 0.05 bar of H₂": {"100 °C": 0.3}}}, {"charge": "−1", "searched_as": "a hydroxyl beside two trapped electrons", "starting_structures": "83, of which 65 gave electrons to the conduction band, 4 trapped their charge elsewhere in the film and 3 went to another place or bonding", "hydrogen_is": "a hydroxyl", "hydrogen": [{"nearest_O_Å": 0.963, "next_O_Å": 2.37, "between_those_O_Å": 3.22, "nearest_O's_metals": "Mg at 2.13 Å (5 O), Mg at 2.16 Å (5 O), In at 2.29 Å (6 O)", "Bader_charge_e": 0.52}], "trapped_electrons": {"of_the_highest_filled_level": "In with 4 O has 16% (and gains 0.48 e), In with 4 O has 13% (and gains 0.43 e)", "closest_of_those_metals": "In–In at 2.63 Å, against 3.43 in the perfect film"}, "from_the_chosen_site_Å": 3.33, "film's_change": {"furthest_move": "In by 1.09 Å", "move_over_0.5_Å": "1 In and 3 O", "bonds_broken": "6 In–O", "bonds_made": "3 In–O"}, "atoms_within_3.5_Å_xyz": "H 0.00 0.00 0.00; O -0.51 -0.60 0.56; O 1.11 2.08 -0.22; Mg 0.70 -2.30 0.02; O 1.08 -1.36 -1.70; In 1.70 0.67 -1.73; In -0.73 2.45 0.71; Mg -0.50 -0.03 2.61; In -2.72 -0.24 0.10; O -2.13 1.80 -0.58; O -0.09 0.83 -2.97; O 1.53 0.58 2.62; O -2.52 -0.42 -2.00; In -0.73 -1.29 -3.02; In 2.77 1.49 1.20; O 2.19 -2.23 1.29; O -2.49 -0.25 2.32; O 3.40 0.23 -0.30; O -0.72 2.05 2.70", "H's_wavenumbers_cm⁻¹": [3771, 769, 533], "trapped_electrons'_Kohn–Sham_level_eV": {"r²SCAN": 0.24, "HSE06": -0.15, "DD-PBE0": -0.8, "HISS": -0.51, "HSE06, relaxed": -0.39}, "formation_energy_eV": {"r²SCAN": 1.33, "HSE06": 1.14, "DD-PBE0": 0.85, "HISS": 0.99, "HSE06, relaxed": 1.07}, "of_which_the_images'_correction_in_r²SCAN_eV": 0.06, "to_add_for_a_free_energy_eV": {"for its H, against 0.05 bar of H₂": {"100 °C": 0.43}}, "relaxed_at_+1,_in_r²SCAN_at_the_lower_cutoff": {"over_the_form_given_at_+1_eV": 0.64, "film's_furthest_atom_from_its_first_place_Å": 0.97}}], "level_(+1/−1)_from_the_conduction_edge_eV": {"r²SCAN": 1.03, "HSE06": 0.89, "DD-PBE0": 0.59, "HISS": 0.65, "HSE06, relaxed": 0.84}, "that_level_with_each_form_at_−1_eV": {"searched as H⁻ on metal": {"r²SCAN": 1.17, "HSE06": 1.07, "DD-PBE0": 0.75, "HISS": 0.71, "HSE06, relaxed": 1.03}, "searched as a hydroxyl beside two trapped electrons": {"r²SCAN": 1.03, "HSE06": 0.89, "DD-PBE0": 0.59, "HISS": 0.65, "HSE06, relaxed": 0.84}}, "that_level_with_the_lower_forms_one_hop_away_eV": {"r²SCAN": 1.13, "HSE06": 0.98, "DD-PBE0": 0.68, "HISS": 0.74, "HSE06, relaxed": 0.93}, "stable_charge_at_the_conduction_edge,_before_any_hop": {"r²SCAN": "+1", "HSE06": "+1", "DD-PBE0": "+1", "HISS": "+1", "HSE06, relaxed": "+1"}, "those_methods_agree_on_it": true, "notes": ["In the first form at −1, it settled outside the places or the bonding that were searched, and the values are for where it went.", "In the first form at −1, the film doesn't go back once the defect is undone, but in r²SCAN stays 0.17 eV over where it began.", "In the second form at −1, in r²SCAN and HSE06, the highest filled level lies over the conduction edge or within 0.3 eV of it, so in a larger cell the band may take its electrons."], "note_on_the_runs": "A run of rough relaxations has up to four, with the time of all and the steps of the longest.", "run_times": ["rough r²SCAN relaxations of a search, in our DFT code, 56 runs (145 to 146 atoms): 52 to 1,611 s each on 4 vCPUs (AMD EPYC, Intel Xeon).", "relaxations with a learned potential, and not DFT, 2 runs (146 atoms): 6 s each on one shared H100.", "r²SCAN relaxation and single point, in our DFT code, 5 runs (145 to 146 atoms): 124 to 328 s each on 8 vCPUs (AMD EPYC, Intel Xeon).", "single points in HSE06, DD-PBE0, HISS, with the search for lower states, in our DFT code, 4 runs (145 to 146 atoms): 38 to 47 s each on one H100.", "HSE06 relaxation and single point, in our DFT code, 4 runs (145 to 146 atoms): 21 to 28 s each on one H100.", "r²SCAN force constants by finite differences, in our DFT code, 3 runs (146 atoms): 140 to 333 s each on 8 vCPUs (AMD EPYC).", "the molecule H₂ in each method, in our DFT code (2 atoms): 42 s on one H200.", "single points in r²SCAN, HSE06, DD-PBE0, HISS, with the search for lower states, in our DFT code (145 atoms): 4,831 s on 32 vCPUs (Intel Xeon).", "single points in HSE06, with the search for lower states, in our DFT code (145 atoms): 760 s on 32 vCPUs (AMD EPYC)."]}